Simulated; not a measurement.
{"kind": "the pinning of a ferroelectric domain wall by a point defect", "material": "HfO₂", "phase": "the polar orthorhombic phase (Pca2₁), with its long axis a, its polar and spacer layers of oxygen stacked along b, and its polar axis c. Its non-polar parent is taken as the cubic fluorite", "condition": "on its own relaxed lattice", "wall": "180° wall on (100), with the tetragonal pattern kept and the polar layers in register", "domains": "B is A under the operation (−a,b,−c) about a cation's site of the cubic fluorite. The tetragonal pattern is the oxygen columns' alternating shift along a.", "route": "As the wall moves, each oxygen stays within its own tetrahedron of cations.", "defect": "Ti in place of Hf, neutral", "site": "at (0, 0, 0) of the non-polar parent's cell", "method": "Plane-wave PAW DFT at 0 K, with no applied field and no zero-point energy, in our DFT code, whose builds are named with the runs below. The main method is r²SCAN+rVV10, on whose forces the structures were relaxed. The periodic cell has 192 sites and two walls, and is 42 Å long. Its vectors are held at the clean cell's, midway through a step. The defect repeats every 7.1 Å along the wall, one to 51 Å², and every energy is for that area. One wall was put at 6 places, 2.6 Å apart. At each, the defect began on its own site, wherever the switching had carried that, and its diffusion wasn't searched. Deep in a domain the defect lies 11.8 Å or more from either wall. Each time DFT relaxed it, the learned potential PET-MAD then relaxed 11 shaken copies, and DFT tried the lowest other forms that it found, and those from the wall's other places, if any. PET-MAD also relaxed up to 8 starts each time with one nearby oxygen moved by about 1 Å. DFT tried up to three low forms from those, and any like forms from the other places, short of a hop, which lowered none of the structures. A wall's stated distance leaves out any slide or lean of under a fifth of a step. At its lowest place, the host's moves and any empty site count from a clean cell whose wall lies only about there, which can shift them by 0.1 Å or more. A climbing elastic band joins each place to the next. It began on the clean wall's path, and on another too where PET-MAD found a lower one from other orders of the moving rows. The values in r²SCAN, PBEsol, LDA and HSE06 are single points on the main method's structures, stretched to each one's own lattice, which tend to agree better than separate relaxations would. Our DFT code's energies are on a shifted 2×2×1 k-mesh, at a cutoff of 540 eV (510 in HSE06). Its search for lower electronic states was on for each of those points, which were closed shells, without spin.", "numerical_checks": "For 55 cases in AlN, GaN and ZnO, a cell of 1.5 or 2 times the area, with longer columns, changed 54 bindings by 0.012 eV on average (7% of their mean size, and 0.15 eV at most, though some under 0.04 eV rose by half or more), and one by 0.22 eV, or 46% (GaN's N vacancy with a charge of +3, which took another form in the wider cell). But the barrier through the defect, less the clean wall's, fell in 46 of the 47 that have one, on average by about 100% of its mean size, and in nine enough to change its sign. For three defects in PbTiO₃, at 2.25 times the area, those two changes were 27% and 87%. For six at HfO₂'s Pbca wall, at twice the area, they were 7% and 104%, and for a charged vacancy the second changed sign. At another of HfO₂'s (010) walls three bindings fell by 8 to 38%, most for a charged vacancy that had held the wall partway through a step. So barriers, and such bindings, hold only for the cell that is named. Other walls of fluorites, and the niobates, hadn't been compared so. In 16 cases VASP's bindings on the same structures differed by 4% on average. Three times as many shaken copies changed none of 15 defects in AlN, HfO₂ and PbTiO₃ by over 1 meV, but shakes can miss a lower form altogether. Only fluorites can have had such starts, and the method says if they did. ", "series": ["The 180° wall on (100), with the tetragonal pattern kept and the polar layers in register, moving so that each oxygen stays within its own tetrahedron of cations, in HfO₂, on its own relaxed lattice, with a defect at (0, 0, 0) of the non-polar parent's cell, in a supercell of 192 sites, changing the defect", "The 180° wall on (100), with the tetragonal pattern kept and the polar layers in register, moving so that each oxygen stays within its own tetrahedron of cations, with Ti in place of a cation, neutral, at (0, 0, 0) of the non-polar parent's cell, in a supercell of 192 sites, changing the crystal"], "lab_check": "No measured wall energy, barrier or binding energy was found for HfO₂ or ZrO₂, so these values are unchecked. Of the first twelve 180° walls calculated in Hf₀.₅Zr₀.₅O₂, the main method's lowest is the one that is locally Pbca, which is the one that has been imaged (PMC8814215). That is a weak test, since earlier calculations agree. A preprint's line scans find more La at two of HfO₂'s walls than in the domains (arXiv:2603.15041), and our mark, set beforehand, was that La paired with a vacancy binds by over 0.05 eV at more than half of the walls. It does so at four of the six that were calculated, one of them by only 0.07 eV, and the other two give no binding, since the vacancy hops. That too is weak, as it tests only a sign, and our rule for telling a hop was settled after those runs.", "doubts": ["A free wall's step shifts one domain by 0.7 Å against the other. The fixed cell hinders that, which favours places midway through a step.", "Some of these results are doubtful; see the notes after them."], "frame": "The wall lies in the xy plane, with the domain A above it and B below, and a step moves it upwards, so that B grows. From the non-polar parent, A's cations are shifted against its anions towards +x, and B's towards −x, and at a 90° wall both towards +z as well. A row is a line of atoms along x.", "meanings": "The binding energy is how far the lowest of the wall's places lies below the defect deep in the domain that it prefers. It's about zero or negative for a defect that repels the wall. The highest climb is the largest rise from any place to a later one as the wall passes, where steps beyond those calculated are taken to have the clean barrier.", "binding_energy_eV": {"r²SCAN+rVV10": 0.123, "r²SCAN": 0.111, "PBEsol": 0.121, "LDA": 0.139, "HSE06": 0.107}, "energy_deep_in_B_less_that_deep_in_A_eV": {"r²SCAN+rVV10": 0.001, "r²SCAN": 0.002, "PBEsol": 0.001, "LDA": -0.001, "HSE06": 0.003}, "clean_wall's_barrier_eV": {"r²SCAN+rVV10": 0.308, "r²SCAN": 0.321, "PBEsol": 0.321, "LDA": 0.316, "HSE06": 0.337}, "barrier_of_the_step_through_the_defect_upwards_and_downwards_eV": {"r²SCAN+rVV10": [0.358, 0.357], "r²SCAN": [0.32, 0.32], "PBEsol": [0.332, 0.331], "LDA": [0.372, 0.371], "HSE06": [0.277, 0.276]}, "highest_climb_to_pass_the_defect_upwards_and_downwards_eV": {"r²SCAN+rVV10": [0.432, 0.431], "r²SCAN": [0.434, 0.432], "PBEsol": [0.442, 0.441], "LDA": [0.455, 0.456], "HSE06": [0.447, 0.444]}, "agreement": "The methods agree on the sign of the defect's binding energy to the wall, and span 23% of the largest value. The methods disagree on the sign of the barrier of the step through the defect, as the mean of its two directions, less the clean wall's, and span 192% of the largest value. The methods agree on the sign of the highest climb to pass the defect, in the harder direction, less the clean wall's barrier, and span 21% of the largest value.", "as_the_wall_passes": {"states": ["defect deep in A", "wall 6.6 Å below the defect", "top of band 1", "wall 3.9 Å below the defect", "top of band 2", "wall 1.3 Å below the defect", "top of band 3", "wall 1.3 Å above the defect", "top of band 4", "wall 3.9 Å above the defect", "top of band 5", "wall 6.5 Å above the defect", "defect deep in B"], "energies_eV": {"r²SCAN+rVV10": [0.0, -0.012, 0.285, 0.005, 0.242, -0.123, 0.235, -0.122, 0.241, 0.005, 0.284, -0.013, 0.001], "r²SCAN": [0.0, -0.02, 0.292, 0.003, 0.247, -0.111, 0.209, -0.111, 0.246, 0.003, 0.291, -0.02, 0.002], "PBEsol": [0.0, -0.009, 0.302, 0.009, 0.261, -0.121, 0.211, -0.12, 0.26, 0.01, 0.302, -0.009, 0.001], "LDA": [0.0, 0.004, 0.308, 0.015, 0.27, -0.14, 0.232, -0.139, 0.269, 0.016, 0.307, 0.001, -0.001], "HSE06": [0.0, -0.027, 0.303, -0.002, 0.25, -0.107, 0.17, -0.107, 0.249, -0.003, 0.301, -0.026, 0.003]}}, "in_r²SCAN+rVV10": {"clean_wall_energy_mJ_per_m2": 276, "single_domain": {"lattice_Å": {"a": 5.231, "b": 5.018, "c": 5.043}, "change_of_polarisation_as_the_wall_passes_by_Berry_phases_µC_per_cm2": 108.0}, "deep_in_A": {"Ti in place of Hf": {"distances_to_the_nearest_counter_ions_Å": [1.85, 2.01, 2.03, 2.06, 2.07, 2.23, 2.35, 3.24], "Bader_charge": 2.36}, "furthest_move_of_a_host_atom": "O, by 0.14 Å"}, "deep_in_B": {"Ti in place of Hf": {"distances_to_the_nearest_counter_ions_Å": [1.85, 2.01, 2.03, 2.06, 2.06, 2.23, 2.33, 3.25], "Bader_charge": 2.36}, "furthest_move_of_a_host_atom": "O, by 0.14 Å"}, "at_the_lowest_of_the_wall's_places": {"Ti in place of Hf": {"distances_to_the_nearest_counter_ions_Å": [1.86, 1.97, 2.03, 2.08, 2.09, 2.19, 2.3, 3.07], "Bader_charge": 2.35}, "furthest_move_of_a_host_atom": "O, by 0.15 Å"}}, "from_the_last_filled_level_to_the_first_empty_one_on_the_k-mesh_deep_in_A_deep_in_B_and_at_the_lowest_place_eV": {"r²SCAN+rVV10": [3.42, 3.43, 3.34], "HSE06": [4.67, 4.68, 4.62], "with_the_walls_and_no_defect": {"r²SCAN+rVV10": 4.85, "HSE06": 6.02}}, "structure_in_r²SCAN+rVV10": {"about": "The atoms within 3.9 Å of the defect at the lowest of the wall's places, in Å from it.", "atoms": ["Ti 0.000 0.000 0.000", "O 1.078 -1.213 -0.910", "O -1.582 -1.040 0.535", "O 1.232 1.313 0.937", "O 0.733 -0.984 1.682", "O -1.357 0.845 -1.341", "O -1.247 1.348 1.194", "O 1.096 1.199 -1.623", "O -1.543 -1.710 -2.027", "Hf -2.466 -0.020 2.230", "Hf 2.522 -0.028 2.229", "Hf 2.129 -0.275 -2.627", "Hf -2.473 2.326 -0.350", "Hf 0.014 2.336 2.554", "Hf 2.535 2.354 -0.370", "Hf -0.328 2.024 -2.951", "O 3.390 -1.076 0.588", "Hf -2.508 -2.663 -0.370", "Hf 0.013 -2.671 2.573", "Hf 2.571 -2.692 -0.350"]}, "notes_on_the_results": {"doubts": ["The clean barrier in this cell is 12% below that of the same wall in its narrowest cell, for equal areas."]}, "run_times": ["r²SCAN+rVV10 relaxation of the unit cell in our DFT code, with starts or steps proposed by the learned potential PET-MAD, and its Berry phases (12 atoms): 73 s on 8 vCPUs (AMD EPYC).", "r²SCAN+rVV10 relaxations and elastic bands of a clean wall in our DFT code, with starts or steps proposed by the learned potential PET-MAD (96 atoms): 3,454 s on 8 vCPUs (AMD EPYC).", "r²SCAN+rVV10 single points in our DFT code, with a search for lower electronic states (96 atoms): 697 s on 8 vCPUs (AMD EPYC).", "r²SCAN+rVV10 relaxations and elastic bands of the clean wall in the defect's cell, in our DFT code, with starts or steps proposed by the learned potential PET-MAD (192 atoms): 2,606 s on 32 vCPUs (AMD EPYC).", "r²SCAN+rVV10 relaxations of the defect with the wall at one place, in our DFT code, with starts or steps proposed by the learned potential PET-MAD, 8 runs (192 atoms): 259 to 637 s each on 16 vCPUs (AMD EPYC, Intel Xeon).", "r²SCAN+rVV10 relaxations in our DFT code, where the defect's forms at the wall's places differed, from each other's: 6 s on 16 vCPUs (AMD EPYC).", "a search by the learned potential PET-MAD for forms of the defect with one anion moved far, and r²SCAN+rVV10 relaxations in our DFT code of any low ones, 8 runs: 87 to 821 s each on 16 vCPUs (AMD EPYC, Intel Xeon).", "r²SCAN+rVV10 elastic bands of one step of the wall, in our DFT code, with starts or steps proposed by the learned potential PET-MAD, 5 runs (192 atoms): 1,604 to 3,137 s each on 16 vCPUs (Intel Xeon).", "r²SCAN+rVV10 single points in our DFT code, with a search for lower electronic states, 2 runs (192 atoms): 1,169 to 3,599 s each on 16 vCPUs (AMD EPYC).", "r²SCAN relaxation of the unit cell in our DFT code, with starts or steps proposed by the learned potential PET-MAD, and its Berry phases (12 atoms): 61 s on 8 vCPUs (AMD EPYC).", "r²SCAN single points in our DFT code, with a search for lower electronic states, 2 runs (192 atoms): 1,146 to 3,064 s each on 16 vCPUs (AMD EPYC).", "PBEsol relaxation of the unit cell in our DFT code, with starts or steps proposed by the learned potential PET-MAD, and its Berry phases (12 atoms): 63 s on 8 vCPUs (AMD EPYC).", "PBEsol single points in our DFT code, with a search for lower electronic states, 2 runs (192 atoms): 296 to 997 s each on 16 vCPUs (AMD EPYC).", "LDA relaxation of the unit cell in our DFT code, with starts or steps proposed by the learned potential PET-MAD, and its Berry phases (12 atoms): 55 s on 8 vCPUs (AMD EPYC).", "LDA single points in our DFT code, with a search for lower electronic states, 2 runs (192 atoms): 282 to 682 s each on 16 vCPUs (AMD EPYC).", "HSE06 relaxation of the unit cell in our DFT code, with starts or steps proposed by the learned potential PET-MAD (12 atoms): 63 s on 8 vCPUs (AMD EPYC).", "HSE06 single points in our DFT code, with a search for lower electronic states, 2 runs (192 atoms): 195 to 371 s each on one H100."]}